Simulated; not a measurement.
{"formula": "Cs2AmBr5", "space_group": "Pnma", "property": "orbital make-up of the electronic states", "method": {"name": "r²SCAN+rVV10, with Löwdin's projections of the states", "program": "our DFT code", "known_error": "In our tests on 61 crystals, our DFT code and VASP agreed within 0.05 eV on a centre and 1 point on a share nine times in ten, but another choice of orbitals often changes a share by 10 to 60% of itself, and typically moves a centre by 0.1 eV, or by 0.3 for an early metal's d and 0.7 for a metal's p."}, "notes": ["Our DFT code projects the states on free atoms' orbitals, made orthogonal by Löwdin's method, and our own script averages over energy, so counts and shares are approximate.", "A shell's centre is the mean energy of the middle 80% of its filled states, over all its element's atoms, and its marks are the means around their 10% and 90% points. Its count includes its share of the bonds, so a formally empty shell has one too.", "Energies are from the valence-band top, and states are counted down to −12 eV, or −17 for Cs 5p, Am 6d and Br 4p. A shell may have gaps between its marks, so its centre is a mean and needn't be a level. Weight in a distant band can pull a mark far out, and the centre too.", "In reality the 5f states of Am are much changed by spin–orbit coupling and by correlation, which are left out, so their figures are only a rough guide.", "The shares of the highest filled and the lowest empty state are means over any states that are degenerate with them. Those within 0.3 eV can differ, since a flatter band nearby can outweigh that state.", "The rest of the states lies in shells that aren't named, such as most elements' outer s, or in no orbital, as between the atoms. Most metals' empty p shells aren't projected on, so their neighbours' counts and shares take in part of that weight.", "The empty d shell of Cs isn't projected on, so the other atoms' shares take in part of that weight.", "The d shell of Am is wide enough to take in part of the neighbours' states, so its weight in the filled states can be too high.", "These states are calculated without spin–orbit coupling, which would split Br 4p and Cs 5p.", "The remaining notes are on the crystal's structure and ground state.", "Nearly all the compounds of Am from which the hull is built are copies of like elements' compounds, so a missing competing phase is likelier than usual.", "A partly filled 5f shell has several states in r²SCAN, and a calculation can end in one that is up to 0.1 eV per atom above the lowest, with another gap and another ranking of the magnetic orders. In our tests against measurement, r²SCAN bound trivalent americium too weakly, by about 0.8 eV for each Am atom, and tetravalent by 0.4. So it can make americium divalent where it really isn't.", "The ground state's moments on americium are the spins alone, without the orbital moments that spin–orbit coupling brings. In trivalent americium, the usual kind, the orbital moment cancels the spin, so americium may really have no moment.", "r²SCAN puts the filled 5f levels of americium too high and the empty ones too low, so the real gap may be much wider than r²SCAN's, as it was by 1.5 to 2 eV in our tests of three dioxides.", "r²SCAN+rVV10 can choose the wrong magnetic order, or give one to a crystal that really has none."], "caution": "The crystal's structure or ground state is in some doubt; see the notes after the results.", "values": {"filled_shells": {"Cs 5p": {"electrons_per_atom": 6.0, "centre_eV": -7.56, "lower_mark_eV": -7.6, "upper_mark_eV": -7.5}, "Am 6d": {"electrons_per_atom": 1.9, "centre_eV": null, "lower_mark_eV": null, "upper_mark_eV": -1.8}, "Am 5f": {"electrons_per_atom": 6.3, "centre_eV": -0.84, "lower_mark_eV": -2.1, "upper_mark_eV": -0.2}, "Br 4p": {"electrons_per_atom": 5.5, "centre_eV": -2.08, "lower_mark_eV": -3.1, "upper_mark_eV": -1.2}}, "shares_within_0.3_eV_of_the_valence_band_top_percent": {"Am 5f": 72, "Br 4p": 27, "the rest": 1}, "shares_within_0.3_eV_of_the_conduction_band_bottom_percent": {"Am 5f": 82, "Br 4p": 16, "the rest": 1}, "shares_of_the_highest_filled_state_percent": {"Am 5f": 58, "Br 4p": 41, "the rest": 1}, "shares_of_the_lowest_empty_state_percent": {"Am 5f": 86, "Br 4p": 12, "Am 6d": 1, "the rest": 1}, "other_spins_edge_below_the_valence_band_top_eV": 1.04, "other_spins_edge_above_the_conduction_band_bottom_eV": 2.55, "top_and_bottom_have_opposite_spins": false}, "structure": {"cell": {"a": 9.844, "b": 7.936, "c": 16.008}, "sites": [["Cs", "4c", 0.0394, 0.25, 0.203], ["Cs", "4c", 0.3201, 0.25, 0.9184], ["Am", "4c", 0.3075, 0.25, 0.5663], ["Br", "4a", 0, 0, 0], ["Br", "4c", 0.2084, 0.25, 0.3995], ["Br", "4c", 0.4676, 0.25, 0.7105], ["Br", "8d", 0.1441, 0.5163, 0.6202]], "relaxed_in": "r²SCAN+rVV10", "starting_structure": "a guess, made by putting other elements into another crystal's structure, with its cell estimated from like compounds, by learned potentials and a fit to DFT's volumes"}, "ground_state": {"method": "r²SCAN+rVV10", "program": "our DFT code", "energy_above_hull_meV_per_atom": 21, "magnetic_order": "ferromagnetic", "kind_of_order_is_decided_in_this_method": false}, "notes_on_the_results": {"notes": ["Part of Am 6d lies far down, among the s bands, which pull its lower mark down to −14.4 eV, and can pull its centre too, which comes out at −4.85 eV, so neither is given as a value.", "The highest energy at which Cs 5p holds most of the states is −7.45 eV, and the next band begins 3.30 eV above that.", "The remaining notes are on the crystal's structure and ground state.", "The crystal lies 21 meV per atom above another structure of this formula, one built by analogy with a form of Cs₂LaBr₅, in space group Pnma too but with its atoms arranged differently.", "The magnetic order is undecided, since the lowest states are too close to rank with confidence.", "The ground state's band edges weren't searched for again with spin–orbit coupling, so its gap with that may be too wide."]}, "run_times": {"this_property": ["Our DFT code, r²SCAN+rVV10 single point with density of states (32 atoms, 36 k-points, 168-point k-mesh for the density of states, spin-polarised): 16 min on 16 vCPUs (Intel Xeon)."]}}